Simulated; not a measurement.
{"formula": "MgMnNi2C", "space_group": "P4/mmm", "property": "magnetic ground state among collinear orders", "method": {"name": "r²SCAN", "program": "dft", "known_error": "On metals of V to Ni other than oxides and halides in our tests, it told rightly whether a magnet has a net moment or is an antiferromagnet in 82 of 96, made strong magnets' net moments 14% too large on average, and gave moments to 13 of 22 that have no magnetic order. Its competing phases and elements may have used any of our builds. Put on one zero, their energies agreed within 0.13 meV per atom in nine of ten, but about one magnetic run in fifty ended in another state."}, "notes": ["The moments are spins alone, and a site's is that within a sphere whose radius is about 0.4 of its atom's shortest bond.", "Plain r²SCAN's moments in the antiferromagnetic metals that we tested were about right where the measured ones are large, but 1 to 2 μB too high where those are about 2 μB or less. Plain r²SCAN also gives moments, small or large, to many metals that have no magnetic order."], "caution": "Some of these results are doubtful; see the notes after them.", "structure": {"cell": {"a": 3.862, "c": 3.829}, "sites": [["Mg", "1a", 0, 0, 0], ["Mn", "1c", 0.5, 0.5, 0], ["Ni", "2e", 0, 0.5, 0.5], ["C", "1d", 0.5, 0.5, 0.5]], "relaxed_in": "r²SCAN", "starting_structure": "a calculated one from the Alexandria database"}, "values": {"magnetic_order": "antiferromagnetic", "kind_of_order_is_decided_in_this_method": true, "net_moment_μB_per_formula_unit": 0.0, "site_moments_μB": {"Mn": [2.62, -2.62], "C": [0.1, -0.1]}, "list_of_orders": [{"order": "the ground state's order (spins opposed in all of the Mn–Mn pairs at 3.84 Å and none at 3.92 Å)", "energy_meV_per_magnetic_atom": -162}, {"order": "spins opposed in half of the Mn–Mn pairs at 3.84 Å and none at 3.92 Å", "energy_meV_per_magnetic_atom": -103}, {"order": "spins opposed in none of the Mn–Mn pairs at 3.84 Å and all at 3.92 Å", "energy_meV_per_magnetic_atom": -47}, {"order": "spins opposed in half of the Mn–Mn pairs at 3.84 Å and all at 3.92 Å", "energy_meV_per_magnetic_atom": -41}, {"order": "parallel spins", "energy_meV_per_magnetic_atom": 0}]}, "ground_state": {"method": "r²SCAN", "program": "dft", "energy_above_hull_meV_per_atom": 80}, "notes_on_the_results": {"notes": ["By their coarse meshes of k-points, the list's energies can be several meV off.", "Spins are parallel out to 3.83 Å, and opposed in all of the Mn–Mn pairs at 3.86 Å and in all at 5.44 Å. The spins form alternating (110) layers, 2.7 Å apart.", "This is the lowest state found from seven collinear starts. The list's distances and energies, per Mn, are from rougher runs with fewer k-points, on the structure relaxed from parallel spins. With the two compared states relaxed and with the full k-points, this state lies 198 meV per Mn below parallel spins. The list leaves out further states, from +35 up."]}}